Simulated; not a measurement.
{"formula": "AlH3", "space_group": "Pnnm", "property": "band gap", "method": {"name": "HSE06, without phonons or spin–orbit coupling, but for the values that name the coupling", "program": "dft", "known_error": "In our tests on crystals other than halides to which it gave 4 to 6 eV, HSE06 missed 14 measured band gaps by 0.4 eV on average, nearly always too narrow, and 28 edges of absorption by as much, either way."}, "notes": ["HSE06's band edges were sought on its k-mesh, at points where the ground state's bands lie at or near their edges, and where its own levels pointed to a narrower gap. So a place that symmetry doesn't fix is usually taken from those bands, and is only rough.", "Coordinates of k are in the reciprocal axes of the conventional cell.", "The remaining notes are on the crystal's structure and ground state.", "A real form can lie above another if it is made at high pressure or temperature. DFT can also misrank two forms, as r²SCAN puts rutile above anatase, and hcp Co above bcc."], "structure": {"cell": {"a": 5.383, "b": 7.342, "c": 5.753}, "sites": [["Al", "2a", 0, 0, 0], ["Al", "4g", 0.2882, 0.4138, 0], ["H", "2c", 0, 0.5, 0], ["H", "4g", 0.1768, 0.1982, 0], ["H", "4g", 0.4009, 0.6377, 0], ["H", "8h", 0.2017, 0.9148, 0.2017]], "relaxed_in": "r²SCAN", "starting_structure": "a measured one from the Crystallography Open Database"}, "values": {"band_gap_eV": 4.39, "gap_type": "indirect", "valence_top_at": "near k = (0.44, 0, 0)", "conduction_bottom_at": "near k = (0.27, 0, 0)", "least_direct_gap_eV": 4.55, "least_direct_gap_at": "near k = (0.33, 0, 0)", "band_gap_with_spin_orbit_eV": 4.39}, "measured": ["Measured on AlH3 (R-3c): optical gap 3.72 eV (powder, UV-vis diffuse reflectance absorption edge)."], "ground_state": {"method": "r²SCAN", "program": "dft", "energy_above_hull_meV_per_atom": 15, "band_gap_eV": 3.86, "magnetic_order": "none"}, "notes_on_the_results": {"notes": ["At their nearest, the two edges' k-points lie 0.20 Å⁻¹ apart.", "Spin–orbit coupling doesn't change the gap in r²SCAN on this structure, and so is taken not to change HSE06's.", "The remaining notes are on the crystal's structure and ground state.", "The crystal lies 15 meV per atom above another structure of this formula, one from the Materials Project in space group R-3c."]}, "run_times": {"this_property": ["HSE06 single point with band energies (24 atoms, 24 k-points, bands at 7 k-points): 8 s on 16 vCPUs (AMD EPYC).", "r²SCAN+SOC single point with band energies (24 atoms, 54 k-points, with a search for the band edges over many further k-points): 6 s on 16 vCPUs (AMD EPYC).", "Together these used 3.7 vCPU-minutes.", "Of these, the runs added for a study of the band edges with spin–orbit coupling (methods run: r²SCAN+SOC) used 96 vCPU-seconds.", "A calculation may also rest on runs that weren't added for it."]}}